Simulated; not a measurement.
{"formula": "Ba6BiSe4", "space_group": "Cmcm", "property": "relaxed structure and formation energy", "method": {"name": "r²SCAN+rVV10", "program": "dft", "known_error": "On compounds with a large volume per atom in our tests, it missed measured formation enthalpies by 0.06 eV per atom and volumes by 1.7% on average. Its competing phases and elements may have used one too. Put on one zero, their energies agreed within 0.13 meV per atom in nine of ten, but about one magnetic run in fifty ended in another state."}, "notes": ["A learned potential took the relaxation's first steps, and DFT finished it. No distortion of lower symmetry was looked for, except any that an order of spins or orbitals brings, so the crystal may be unstable against one.", "The hull is built from a list of measured and predicted phases of these elements, in the same method. Most of those were relaxed by a learned potential and then loosely by DFT, which in a few left the potential's cell as it was.", "Without spin–orbit coupling, which lowers free atoms of Tl, Pb, Bi and Po, the cohesive energy is too high.", "A label such as Ba1 counts that element's sites, in the structure's order.", "The formation energy is relative to bcc Ba, rhombohedral Bi and trigonal Se.", "Our list of phases has no other structure of this formula, so none was compared.", "r²SCAN+rVV10 can give a metal moments that are too large, or that the real one lacks, and can choose the wrong order."], "caution": "Some of these results are doubtful; see the notes after them.", "structure": {"cell": {"a": 4.77, "b": 15.32, "c": 23.694}, "sites": [["Ba", "4a", 0, 0, 0], ["Ba", "4c", 0, 0.1705, 0.25], ["Ba", "8f", 0, 0.2724, 0.5854], ["Ba", "8f", 0, 0.4559, 0.1643], ["Bi", "4c", 0, 0.8404, 0.25], ["Se", "8f", 0, 0.0926, 0.1227], ["Se", "8f", 0, 0.3621, 0.0412]], "relaxed_in": "r²SCAN+rVV10", "before_relaxation": {"source": "a calculated one from the Alexandria database", "space_group": "Cmcm", "cell": {"a": 4.809, "b": 15.52, "c": 24.002}, "sites": [["Ba", "4a", 0, 0, 0], ["Ba", "4c", 0, 0.1734, 0.25], ["Ba", "8f", 0, 0.2735, 0.584], ["Ba", "8f", 0, 0.4556, 0.1631], ["Bi", "4c", 0, 0.8412, 0.25], ["Se", "8f", 0, 0.0927, 0.1237], ["Se", "8f", 0, 0.3623, 0.0415]]}}, "values": {"formation_energy_eV_per_atom": -1.989, "energy_above_hull_meV_per_atom": 32, "cohesive_energy_eV_per_atom": 4.42, "band_gap_eV": 0.0, "states_at_fermi_level_per_eV_per_atom": 0.12, "unenhanced_sommerfeld_coefficient_mJ_per_K2_per_mol_of_atoms": 0.27, "density_g_per_cm3": 5.17, "volume_Å3_per_atom": 39.35, "magnetic_order": "ferromagnetic", "kind_of_order_is_decided_in_this_method": false, "net_moment_μB_per_formula_unit": 0.98, "formation_energy_with_spin_orbit_eV_per_atom": -1.987, "band_gap_with_spin_orbit_eV": 0.0, "states_at_fermi_level_with_spin_orbit_per_eV_per_atom": null, "dimensions_of_bonding": 3, "is_polar": false, "nearest_neighbours_Å": {"Ba–Se": 3.23, "Ba–Bi": 3.53}, "neighbours": {"Ba1": "6 Se (2 at 3.23 and 4 at 3.33 Å) [BaSe₆ octahedron]", "Ba2": "2 Se at 3.24 Å and 2 Bi at 3.53 Å [BaSe₂Bi₂, with angles of 85, 106 and 137°]", "Ba3": "5 Se (2 at 3.28, 1 at 3.30 and 2 at 3.32 Å) and 1 Bi at 4.27 Å [BaSe₅ square pyramid]", "Ba4": "3 Se (1 at 3.25 and 2 at 3.32 Å) and 2 Bi at 3.60 Å", "Bi": "8 Ba (2 at 3.53, 4 at 3.60 and 2 at 4.27 Å) [1 more Ba at 5.06 Å]", "Se1": "6 Ba at 3.23 to 3.32 Å", "Se2": "6 Ba at 3.25 to 3.33 Å"}, "lowest_mixture_of_other_formulas": [{"formula": "BaSe", "space_group": "Fm-3m", "share_of_atoms": 0.727, "formation_energy_eV_per_atom": -2.395, "structure_is_from": "the Materials Project"}, {"formula": "Ba5Bi3", "space_group": "P6_3/mcm", "share_of_atoms": 0.242, "formation_energy_eV_per_atom": -1.155, "structure_is_from": "the Materials Project"}, {"formula": "Ba", "share_of_atoms": 0.03}], "energy_above_that_mixture_meV_per_atom": 32}, "notes_on_the_results": {"notes": ["The values with spin–orbit coupling rest on a further run, with no atom moved and the spins started along c. All the others leave it out. The states vary steeply with energy near the Fermi level, so their average can be far from the density at that level itself.", "The states at the Fermi level are averaged over about 0.1 eV. Its bands overlap so little that this average may be what gives it most of them, so they and the Sommerfeld coefficient are only rough.", "Through its 2 to 6 Se, each Ba shares edges with 0 to 12 Ba, and corners with 6 to 10 Ba (Ba–Se–Ba 87 to 179°). That count leaves out Bi.", "The relaxed crystal is itself among the listed phases, one from Alexandria.", "The magnetic order is undecided, since a rougher run with opposed spins, which are slight within the atomic spheres, ended near or below parallel spins and wasn't followed up.", "It has no gap, as the valence and conduction bands overlap, by at least 0.05 eV.", "With spin–orbit coupling it has no gap, as the valence and conduction bands, of both spins together, overlap by at least 0.04 eV. Without it there is none, as they overlap by at least 0.04 eV. The two overlaps come from different k-points, so a change in them needn't all be the coupling's.", "Its bands, in r²SCAN+rVV10, touch or overlap only slightly, and that functional can close a real gap."]}, "run_times": {"relaxation_and_ground_state": ["The learned potential PET-MAD, first guess at the structure, which DFT may not use (22 atoms): 14 s on 4 vCPUs (AMD EPYC).", "r²SCAN+rVV10 single point, 10 runs: from 8 s (22 atoms, 48 k-points, light settings) to 42 s (44 atoms, 24 k-points, spin-polarised, light settings) on 16 vCPUs (AMD EPYC), summing to 4.7 min.", "r²SCAN+rVV10 relaxation, 4 runs (22 atoms): from 41 s (48 k-points, 6 steps) to 93 s (225 k-points, spin-polarised, 2 steps) on 16 vCPUs (AMD EPYC), summing to 4.4 min.", "r²SCAN+rVV10 single point with band energies, 3 runs (22 atoms, 225 k-points, spin-polarised): from 71 s (bands at 1 k-point) to 5.0 min (bands at 86 k-points) on 16 vCPUs (AMD EPYC), summing to 7.8 min.", "r²SCAN+rVV10 single point with density of states (22 atoms, 20 k-points, 160-point k-mesh for the density of states, spin-polarised): 48 s on 16 vCPUs (AMD EPYC).", "r²SCAN+rVV10+SOC single point with density of states (22 atoms, 20 k-points, 160-point k-mesh for the density of states): 20 min on 16 vCPUs (AMD EPYC).", "r²SCAN+rVV10+SOC single point with band energies (22 atoms, 20 k-points, bands at 15 k-points): 13 min on 16 vCPUs (AMD EPYC).", "Together these used 13 vCPU-hours."]}}